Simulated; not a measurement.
{"formula": "SmSI", "space_group": "R-3m", "property": "effective masses", "method": {"name": "r²SCAN+rVV10 without spin–orbit coupling or phonons, as the bare bands' conductivity masses, averaged over each edge's carriers at 300 K", "program": "Our DFT code and BoltzTraP2 26.3.1", "known_error": "We have no test with 4f electrons in the core, and in our tests against HSE06 with spin–orbit coupling, r²SCAN's mean masses were 8% off for the electrons of 12 semiconductors and 13% off for the holes of nine, which were mostly too light."}, "notes": ["A carrier's mass is the harmonic mean over directions.", "The distance to the next band is the least at one k-point, among the states within 0.1 eV of the edge.", "Spin–orbit coupling on its heavy atoms can change the masses markedly.", "Real 4f levels, which are left out, can lie within the gap, and then take the place of a band edge.", "Coordinates of k are in the reciprocal axes of the conventional cell.", "The remaining notes are on the crystal's structure and ground state.", "Sm is calculated as trivalent, with its 4f electrons held in the core, so their moment and levels are left out. Its PAW file is pslibrary's, regenerated with an added f projector that was set by agreement with VASP.", "The gap in r²SCAN+rVV10 is usually too narrow, but the 4f levels that are left out, above all Pr's and Tb's, can really lie inside a wide gap, and make the real one narrower still.", "With spin–orbit coupling a gap in r²SCAN+rVV10 is usually too narrow, so it needn't be nearer the real one than the gap without.", "The ground state's values with spin–orbit coupling are our DFT code's without it, plus the changes that VASP finds in r²SCAN, since our DFT code can't add it with our PAW files that hold 4f electrons in the core."], "caution": "The crystal's structure or ground state is in some doubt; see the notes after the results.", "values": {"electron_mass_mₑ": 1.5, "electron_masses_by_direction_mₑ": {"in the ab plane": 1.0, "along c": 9.1}, "electron_density_of_states_mass_mₑ": 3.9, "effective_density_of_conduction_states_at_300_K_per_cm3": 2e+20, "conduction_bottom_at": "near k = (0.33, 0.33, 0)", "distance_to_the_next_conduction_band_eV": 0.65, "hole_mass_mₑ": 0.89, "hole_masses_by_direction_mₑ": {"in the ab plane": 1.2, "along c": 0.57}, "hole_density_of_states_mass_mₑ": 0.9, "effective_density_of_valence_states_at_300_K_per_cm3": 2.1e+19, "valence_top_at": "Γ", "distance_to_the_next_valence_band_eV": 0.54}, "structure": {"cell": {"a": 4.552, "c": 32.735}, "sites": [["Sm", "6c", 0, 0, 0.1119], ["S", "6c", 0, 0, 0.1982], ["I", "6c", 0, 0, 0.3842]], "relaxed_in": "r²SCAN+rVV10", "starting_structure": "a measured one from the Crystallography Open Database"}, "ground_state": {"method": "r²SCAN+rVV10", "program": "our DFT code", "energy_above_hull_meV_per_atom": 0, "magnetic_order_without_4f_moments": "none"}, "notes_on_the_results": {"notes": ["The remaining notes are on the crystal's structure and ground state.", "The ground state's band edges weren't searched for again with spin–orbit coupling, so its gap with that may be too wide."]}, "run_times": {"this_property": ["Our DFT code, r²SCAN+rVV10 single point with band energies, 2 runs (6 atoms, 50 k-points): 6 s (bands at 42 k-points) and 7 s (bands at 1 k-point) on 4 vCPUs (AMD EPYC).", "Our DFT code, r²SCAN+rVV10 single point with band energies, 4 runs (6 atoms, 50 k-points): from 6 s to 8 s (both of those: bands at 320 k-points) on 16 vCPUs, summing to 29 s.", "BoltzTraP2, band interpolation and Boltzmann transport (6 atoms, 3 bands, 435 irreducible k-points): 5 s on 4 vCPUs (AMD EPYC).", "Together these used 8.9 vCPU-minutes."]}}